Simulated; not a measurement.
{"material": "amorphous SiO₂/largely crystalline HfO₂ with an oxide layer of Be, at 10.9×10¹⁴ cations/cm²", "family": "thinner and thicker dipole layers between amorphous silica and largely crystalline hafnia", "design": {"dopant": "Be", "codopant": null, "share": 50, "cations": 12}, "added_cations_1e14_per_cm2": {"Be": 10.88}, "method": "Learned potentials made this structure. NEP89 quenched the two films, and PET-MAD relaxed them, and then, with every mass set to 25 u, melted the middle of the stack at 5000 K, held it at 3200 K for 4.5 ps, cooled it to 1400 K in 9 ps and then to 100 K, and relaxed it. r²SCAN at 500 eV (PAW, Γ point, dipole correction) then relaxed it for up to 12 steps, towards 0.12 eV/Å. Atoms tagged 0 stayed where the potentials put them, and those tagged 2 moved as one body. The undoped stacks' and crystalline oxides' values were calculated beforehand in the DFT code, with the same PAW files. A threshold shift is the vacuum step of a blank, which is the same stack with a layer of HfO₂, less this stack's. The blank's layer has as many cations as this one. What HSE06 adds to the blank is taken from a blank with eight. No cell was tested for whether bonds still join the silica to the hafnia.", "check_against_measurements": "At this dose the method failed its check. With La, Al and Y, mean shifts from the blank were 0.37 V off, where predicting no shift gives 0.29, though the three came out in the measured order. From the stack with no layer, which wasn't the check's zero, they were 0.20 V off. The measured values were interpolated or scaled from other doses, and the other elements and quantities are unchecked at this one. No measured shift was compared for Be.", "limits": "There is no silicon channel, gate metal or fixed charge, and the layer was put at the interface by hand. The potentials have no explicit long-range electrostatics. PET-MAD's energies favour large dipoles more than r²SCAN's do, so it probably exaggerates differences between layers. The slab's free faces can set its gap. The melt's height is fixed by an assumed volume for each oxide, which the added thickness mostly repeats.", "note": "This is one small glass. Its step scatters from glass to glass by 0.6 to 1.2 V, depending on the layer, so only the mean of many is a prediction. A state's shares are as the DFT code divides it among the atoms, and another division would give other shares.", "zero_of_the_shifts": "The blank only adds HfO₂ to HfO₂, which should shift nothing, yet its vacuum step lies 0.41 ± 0.05 V from that of the stack with no layer, for an unknown cause. So the zero of these shifts is unsure by about that much, and those from the blank were mostly more negative than the measured ones. This layer's mean shift is negative from the blank and positive from the stack with no layer, so the calculation doesn't show which way it moves a threshold.", "threshold_shift_of_all_cells_V": {"mean": -0.054, "standard_error": 0.084, "cells": 128, "mean_from_the_stack_with_no_layer": 0.356}, "r2SCAN": {"vacuum_step_hafnia_less_silica_eV": -2.001, "slab_gap_eV": 3.93, "highest_filled_state_shares": {"O": 0.94, "Si": 0.02, "Hf": 0.01, "Be": 0.04}, "lowest_empty_state_shares": {"O": 0.39, "Si": 0.0, "Hf": 0.6, "Be": 0.0}, "threshold_shift_V": 0.328, "largest_force_left_eV_per_angstrom": 0.102, "dopants": {"Be": {"effective_coordination_number": 3.27, "oxygen_bond_angstrom": 1.59, "share_of_its_oxygens_on_Si": 0.41, "share_of_its_oxygens_on_Hf": 0.66}}, "Si_O_Si_bridges": 40, "oxygens_on_one_Si": 16, "O_O_bonds": 0}, "structure_from_the_learned_potentials": {"cell_angstrom": [10.5, 10.5, 28.0], "elements": "O O O O O Si Si O Si Si Si Si O O O O O O Si O O O Si O Si Si O Si Si O O O O O O Si O O O O Si O O O O Si Si Si O O O Si Si Si O O O O O O O Si O O O Si O O Si Si O O Hf O O O Hf Hf O O O O Hf O O Hf O O Hf O Hf O O O Hf O O O O O Hf Hf O O O O O O O Hf O O O O O O O Hf Hf Hf Hf O O O O O Hf O O Hf Hf O O Hf Hf O O Hf Hf O Hf Hf O O Be O O Be Be Be O O O O O O Be O Be Be O Be O Be O Be Be Be", "tags": "000111011101001011000011101100111010001100010100101011000010011110001111122112112121112111222211122221122222211211121122211122222212112112111221111111111111111111111111", "positions_angstrom": [[0.65, 7.372, 8.592], [7.923, 1.244, 8.821], [8.606, 9.774, 5.808], [2.021, 7.929, 13.176], [9.124, 10.116, 14.982], [7.938, 6.865, 9.942], [7.054, 9.508, 6.251], [6.745, 7.4, 10.888], [7.894, 2.817, 9.099], [6.902, 7.689, 12.491], [3.577, 5.791, 7.183], [0.184, 9.954, 15.472], [9.646, 9.429, 8.116], [1.666, 3.479, 5.256], [9.083, 7.982, 10.105], [0.365, 2.667, 7.354], [10.122, 3.846, 12.243], [2.44, 6.074, 11.355], [6.63, 6.561, 6.986], [2.725, 1.775, 6.878], [2.504, 6.864, 6.584], [7.392, 6.573, 8.431], [1.024, 2.976, 11.7], [0.63, 1.505, 11.127], [5.728, 3.536, 11.026], [6.426, 0.661, 8.559], [5.526, 0.41, 9.876], [8.693, 4.16, 11.372], [10.016, 9.482, 6.548], [9.395, 3.806, 5.484], [8.963, 3.027, 10.257], [8.661, 5.539, 10.554], [4.925, 10.215, 12.435], [0.58, 0.2, 6.365], [5.364, 7.597, 13.094], [1.262, 1.297, 7.368], [8.175, 3.65, 7.797], [7.003, 2.709, 5.557], [6.403, 3.256, 9.584], [4.514, 4.608, 10.719], [0.353, 3.848, 6.208], [1.536, 0.612, 8.796], [5.041, 6.431, 7.275], [3.031, 0.457, 10.884], [3.737, 4.37, 6.437], [2.275, 6.38, 12.956], [5.783, 1.675, 5.866], [3.136, 2.977, 5.872], [4.99, 2.231, 11.633], [4.432, 2.27, 5.139], [0.187, 0.13, 16.963], [7.929, 3.869, 6.21], [2.96, 4.982, 10.247], [1.503, 0.358, 10.372], [6.676, 9.743, 7.824], [6.801, 7.912, 6.081], [5.627, 1.62, 7.501], [6.175, 0.134, 5.425], [3.614, 5.929, 13.821], [0.434, 5.36, 6.824], [0.163, 8.031, 6.131], [10.339, 8.585, 9.327], [0.739, 9.414, 10.406], [7.403, 9.161, 12.923], [1.336, 5.364, 13.933], [0.928, 6.899, 7.037], [2.892, 5.455, 8.615], [7.207, 5.324, 6.099], [4.619, 0.675, 11.211], [5.25, 4.0, 15.421], [1.893, 3.749, 10.528], [3.622, 3.797, 15.185], [6.86, 2.683, 17.529], [1.537, 0.225, 20.848], [10.281, 8.33, 22.858], [6.821, 4.035, 19.053], [6.774, 7.74, 17.184], [3.284, 1.641, 21.331], [5.32, 8.902, 18.107], [10.181, 6.668, 19.231], [6.785, 0.271, 22.803], [8.453, 1.38, 17.02], [10.282, 6.89, 21.334], [10.375, 9.41, 19.156], [5.403, 4.11, 17.052], [8.511, 5.276, 18.736], [5.032, 8.004, 21.044], [3.357, 6.682, 19.143], [1.454, 0.31, 18.644], [6.726, 0.172, 15.022], [5.033, 9.478, 22.433], [8.544, 5.476, 20.848], [3.283, 0.272, 22.804], [8.53, 8.002, 21.046], [2.359, 2.005, 14.776], [3.286, 1.539, 19.235], [7.108, 3.94, 11.937], [6.779, 8.33, 22.861], [5.033, 2.756, 21.041], [6.785, 5.52, 22.803], [5.034, 4.227, 22.432], [10.272, 2.667, 17.159], [0.739, 8.41, 15.419], [10.286, 5.521, 22.808], [3.284, 5.522, 22.806], [3.284, 8.332, 22.859], [8.544, 0.224, 20.848], [1.536, 5.474, 20.849], [10.286, 0.27, 22.806], [1.474, 5.561, 18.397], [10.224, 1.528, 19.121], [8.534, 2.753, 21.046], [2.515, 6.211, 16.316], [6.864, 1.183, 19.159], [1.404, 7.69, 17.786], [1.533, 8.003, 21.047], [8.576, 3.871, 17.154], [3.498, 7.883, 17.297], [3.282, 6.892, 21.333], [6.781, 6.891, 21.334], [1.534, 9.477, 22.433], [5.997, 5.22, 14.588], [6.229, 2.717, 15.283], [0.158, 5.764, 16.671], [5.038, 0.228, 20.848], [10.285, 3.08, 22.855], [8.534, 9.476, 22.433], [6.782, 3.082, 22.857], [1.536, 2.753, 21.044], [1.536, 4.226, 22.433], [8.76, 0.112, 18.748], [3.286, 3.081, 22.858], [6.835, 6.614, 19.175], [4.992, 5.285, 18.724], [6.783, 1.643, 21.332], [0.097, 4.086, 18.612], [0.521, 3.146, 15.329], [8.537, 4.226, 22.433], [4.886, 0.202, 18.692], [3.037, 9.749, 18.162], [5.081, 9.429, 14.252], [10.285, 1.64, 21.331], [5.035, 5.477, 20.847], [3.118, 4.213, 18.528], [2.747, 5.259, 15.011], [4.124, 0.929, 14.805], [1.958, 2.696, 12.996], [2.096, 8.605, 14.52], [1.012, 7.021, 16.295], [7.688, 5.447, 14.139], [8.21, 6.34, 16.997], [3.46, 8.721, 15.346], [6.229, 8.199, 15.416], [5.046, 6.563, 17.187], [1.832, 2.042, 17.34], [7.958, 9.435, 17.35], [0.234, 8.018, 18.702], [7.78, 6.526, 13.128], [5.071, 6.312, 13.875], [2.832, 2.741, 18.309], [5.361, 1.272, 17.118], [0.034, 4.45, 14.352], [1.313, 0.248, 14.62], [9.219, 5.459, 16.147], [9.046, 4.936, 14.702], [5.54, 1.301, 15.45], [7.987, 0.046, 16.128], [7.847, 9.965, 14.073]]}, "structure_after_r2SCAN": {"cell_angstrom": [10.5, 10.5, 28.0], "elements": "O O O O O Si Si O Si Si Si Si O O O O O O Si O O O Si O Si Si O Si Si O O O O O O Si O O O O Si O O O O Si Si Si O O O Si Si Si O O O O O O O Si O O O Si O O Si Si O O Hf O O O Hf Hf O O O O Hf O O Hf O O Hf O Hf O O O Hf O O O O O Hf Hf O O O O O O O Hf O O O O O O O Hf Hf Hf Hf O O O O O Hf O O Hf Hf O O Hf Hf O O Hf Hf O Hf Hf O O Be O O Be Be Be O O O O O O Be O Be Be O Be O Be O Be Be Be", "tags": "000111011101001011000011101100111010001100010100101011000010011110001111122112112121112111222211122221122222211211121122211122222212112112111221111111111111111111111111", "positions_angstrom": [[0.65, 7.372, 8.592], [7.923, 1.244, 8.821], [8.606, 9.774, 5.808], [1.84, 8.09, 12.994], [8.969, 10.312, 14.773], [7.911, 6.912, 9.928], [7.054, 9.508, 6.251], [6.671, 7.501, 10.768], [7.873, 2.824, 9.096], [6.781, 7.859, 12.359], [3.577, 5.791, 7.183], [0.014, 10.112, 15.26], [9.646, 9.429, 8.116], [1.666, 3.479, 5.256], [9.088, 7.987, 10.114], [0.365, 2.667, 7.354], [10.06, 3.9, 12.258], [2.375, 6.182, 11.246], [6.63, 6.561, 6.986], [2.725, 1.775, 6.878], [2.504, 6.864, 6.584], [7.392, 6.573, 8.431], [0.965, 3.03, 11.644], [0.552, 1.559, 11.089], [5.688, 3.598, 11.005], [6.426, 0.661, 8.559], [5.485, 0.45, 9.845], [8.63, 4.204, 11.367], [10.016, 9.482, 6.548], [9.395, 3.806, 5.484], [8.921, 3.065, 10.272], [8.6, 5.583, 10.57], [4.845, 10.283, 12.336], [0.58, 0.2, 6.365], [5.233, 7.754, 12.93], [1.262, 1.297, 7.368], [8.175, 3.65, 7.797], [7.003, 2.709, 5.557], [6.388, 3.289, 9.583], [4.464, 4.66, 10.722], [0.353, 3.848, 6.208], [1.536, 0.612, 8.796], [5.041, 6.431, 7.275], [2.966, 0.577, 10.866], [3.737, 4.37, 6.437], [2.127, 6.542, 12.818], [5.783, 1.675, 5.866], [3.136, 2.977, 5.872], [4.957, 2.291, 11.601], [4.432, 2.27, 5.139], [0.026, 0.328, 16.738], [7.929, 3.869, 6.21], [2.916, 5.032, 10.226], [1.446, 0.4, 10.368], [6.676, 9.743, 7.824], [6.801, 7.912, 6.081], [5.627, 1.62, 7.501], [6.175, 0.134, 5.425], [3.455, 6.139, 13.721], [0.434, 5.36, 6.824], [0.163, 8.031, 6.131], [10.338, 8.588, 9.327], [0.714, 9.442, 10.41], [7.32, 9.326, 12.721], [1.189, 5.506, 13.76], [0.928, 6.899, 7.037], [2.892, 5.455, 8.615], [7.207, 5.324, 6.099], [4.555, 0.764, 11.14], [5.081, 4.152, 15.217], [1.817, 3.822, 10.488], [3.453, 3.951, 15.018], [6.705, 2.865, 17.33], [1.385, 0.427, 20.61], [10.13, 8.532, 22.62], [6.656, 4.237, 18.844], [6.63, 7.915, 17.002], [3.133, 1.843, 21.093], [5.156, 9.075, 17.919], [10.015, 6.867, 18.996], [6.634, 0.473, 22.565], [8.287, 1.546, 16.791], [10.131, 7.092, 21.096], [10.229, 9.6, 18.932], [5.252, 4.278, 16.843], [8.368, 5.462, 18.485], [4.881, 8.206, 20.806], [3.199, 6.862, 18.926], [1.307, 0.492, 18.412], [6.577, 0.338, 14.84], [4.882, 9.68, 22.195], [8.393, 5.678, 20.61], [3.132, 0.474, 22.566], [8.379, 8.204, 20.808], [2.234, 2.11, 14.711], [3.118, 1.736, 18.994], [7.056, 4.0, 11.942], [6.628, 8.532, 22.623], [4.882, 2.958, 20.803], [6.633, 5.722, 22.565], [4.882, 4.429, 22.194], [10.098, 2.844, 16.909], [0.535, 8.56, 15.223], [10.135, 5.723, 22.57], [3.132, 5.724, 22.568], [3.133, 8.534, 22.621], [8.393, 0.426, 20.61], [1.384, 5.676, 20.611], [10.134, 0.472, 22.568], [1.329, 5.741, 18.157], [10.086, 1.717, 18.878], [8.382, 2.955, 20.808], [2.337, 6.345, 16.166], [6.713, 1.385, 18.944], [1.254, 7.893, 17.577], [1.381, 8.205, 20.81], [8.411, 4.011, 16.98], [3.34, 8.062, 17.098], [3.13, 7.094, 21.095], [6.63, 7.093, 21.096], [1.382, 9.679, 22.196], [5.828, 5.361, 14.381], [6.061, 2.876, 15.068], [-0.035, 5.981, 16.465], [4.887, 0.43, 20.61], [10.134, 3.282, 22.617], [8.382, 9.678, 22.195], [6.63, 3.284, 22.619], [1.385, 2.955, 20.806], [1.384, 4.428, 22.195], [8.615, 0.302, 18.518], [3.134, 3.283, 22.62], [6.708, 6.82, 18.946], [4.826, 5.458, 18.494], [6.631, 1.845, 21.094], [-0.02, 4.259, 18.361], [0.331, 3.271, 15.094], [8.386, 4.428, 22.195], [4.728, 0.379, 18.471], [2.886, 9.941, 17.934], [4.911, 9.566, 14.139], [10.134, 1.842, 21.094], [4.883, 5.679, 20.609], [2.972, 4.384, 18.3], [2.567, 5.406, 14.848], [3.981, 1.056, 14.672], [1.908, 2.792, 12.92], [1.892, 8.817, 14.314], [0.846, 7.211, 16.094], [7.5, 5.56, 13.946], [8.02, 6.485, 16.73], [3.256, 8.866, 15.17], [6.071, 8.353, 15.241], [4.893, 6.744, 16.979], [1.729, 2.209, 17.038], [7.8, 9.611, 17.149], [0.073, 8.211, 18.469], [7.639, 6.71, 13.037], [4.921, 6.481, 13.71], [2.698, 2.918, 18.039], [5.211, 1.436, 16.911], [-0.149, 4.522, 14.024], [1.204, 0.333, 14.421], [9.085, 5.707, 15.849], [8.877, 5.041, 14.478], [5.41, 1.453, 15.254], [7.831, 0.221, 15.918], [7.696, 10.163, 13.862]]}, "run_times": ["melt and quench of 2 cells with the learned potential PET-MAD, 64 runs (168 atoms): 2,757 to 4,748 s each on 4 vCPUs (AMD EPYC, Intel Xeon).", "r²SCAN relaxation, 128 runs (168 atoms): 110 to 756 s each on 16 vCPUs (AMD EPYC, Intel Xeon).", "HSE06 single point, 4 runs (168 atoms): 396 to 638 s each on 16 vCPUs (AMD EPYC, Intel Xeon)."]}